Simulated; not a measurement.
{"pair": "Mg–Ag", "atomic_numbers": [12, 47], "series": ["Short-range repulsion between Mg and another atom", "Short-range repulsion between Ag and another atom"], "about": "The energy of two neutral atoms as they're pushed together, over that of the separate atoms in the same method. It sets how an ion scatters and slows in plasma etching, sputtering and implantation. Each value is that of the lowest electronic state found with the nuclei at rest. A real collision can be too fast to stay in that state, and can eject electrons, and in a solid the neighbours change the last few eV.", "method": "All-electron calculations in PySCF, spin-unrestricted, with scalar relativity (spin-free X2C), Gaussian nuclei, density fitting and no spin–orbit coupling. The basis is Dyall's uncontracted all-electron triple-zeta one, to which we added even-tempered diffuse functions, and d and f functions in its gaps. It has no counterpoise correction. Of the functionals, r²SCAN is the main one, and only ωB97M-V has a term for dispersion.", "search": "At each distance r²SCAN searched the spins and the numbers of filled σ, π, δ and φ orbitals, in the like double-zeta basis, with real orbitals and the symmetry C2v. It moved one electron at a time, tried the neighbouring distances' configurations and orbitals, and tried opposite spins on the two atoms. The other methods ranked up to twelve of its configurations within 2 eV of its lowest, in that basis. Its own lowest few and each of theirs were then run in the triple-zeta basis, where each method gives its lowest. They all start from r²SCAN's orbitals, so they can miss a state that it puts higher or lacks, as where Hartree–Fock would part the two spins further, or slide into another of the same symmetry. No solution's stability was tested, so one may be a saddle point, and too high. For each free atom, up to eight within 2 eV were run in every method. A d-block atom was also run from every high-spin filling of its s and d orbitals, and of their hybrids. Under about 100 eV, Hartree–Fock then made a like search of its own for the pair, and gives the lower of its two results. MP2 and CCSD(T) weren't run on that search's states.", "correlated_methods": "CCSD(T) is unrestricted MP2 in the triple-zeta basis, plus the difference between CCSD(T) and MP2 in the double-zeta one, without its highest empty orbitals. For the pair it's the lowest over the configurations that are lowest in r²SCAN, ωB97M-V or MP2. A run with an amplitude over 0.6 has broken down, and isn't counted, for the pair or for an atom. CCSD(T) also needs the same Hartree–Fock determinant in both bases. So under 100 eV it isn't given where a jump in the difference between their MP2 correlation energies suggests otherwise, as at about 0.2% of points. MP2 and CCSD(T) correlate the outer 29 of the 59 electrons, and are given only at distances where a gap still lies between those and the rest. In MP2 tests of four heavy pairs that freeze shallow shells, that raised the repulsion by up to 4% at 20 to 110 eV, and by up to 16% at a few eV.", "formulas": "ZBL, Kr–C and Molière aren't calculations of this pair. They're the general screened Coulomb formulas that simulators of sputtering and implantation use, with the last two on Firsov's screening length, as in SDTrimSP's manual (Mutzke et al., report IPP 2019-02).", "numerical_checks": "A sample of 89 pairs was searched again, about twice as widely. Atoms with open d shells are the hardest to search, and there is one such atom in 39 of those pairs, and two in 14. Of the sample's 1845 distances, the second search was over 0.05 eV lower at 5 (at worst by 0.08 eV, for Mg–La at 2.2 Å, or 4% of its energy of 2.11 eV), and the first at 4 (at worst by 0.12 eV, for Br–Zr at 2 Å, or 7.1% of its energy of -1.67 eV). At 24 test geometries of 12 pairs, a much finer grid, exact integrals on the same density, and dropping fewer nearly dependent functions each moved r²SCAN's repulsion by at most 0.004 eV, and at most 0.7%.", "lab_check": "This sort of pair hasn't been checked against measurements, which we have only for pairs of noble gases. Pairs of noble gases missed our check against 26 curves of 14 pairs, which were fitted to the scattering of fast beams between 1954 and 1974, and mostly come from one review (Leonas, Sov. Phys. Usp. 15, 266 (1973)). At the middles of those curves, from 0.4 to 78 eV, r²SCAN's closest approach is off by a mean 5.4% (the mark was 5%, the signed mean is +3.7% and the worst 13%), CCSD(T)'s by 5.4% and the ZBL formula's by 9.7%. In its changes between pairs, of a mean 0.61 Å, r²SCAN is off by 21% (the mark was a third), with the right sign in 219 of the 222 over 0.1 Å.", "free_atoms_in_r²SCAN": {"Mg": {"spin": 0, "highest_filled_level_eV": -4.82}, "Ag": {"spin": 1, "highest_filled_level_eV": -4.94}}, "energies_eV": [{"distance_Å": 0.2, "r²SCAN": 10227.3, "LDA": 10210.4, "PBE0": 10224.2, "ωB97M-V": 10228.4, "Hartree–Fock": 10236.4, "MP2": 10233.3, "CCSD(T)": 10233.7, "ZBL": 10180.8, "Kr–C": 10003.0, "Molière": 9715.0}, {"distance_Å": 0.25, "r²SCAN": 6277.4, "LDA": 6263.7, "PBE0": 6275.1, "ωB97M-V": 6278.3, "Hartree–Fock": 6283.8, "MP2": 6280.8, "CCSD(T)": 6281.1, "ZBL": 6290.3, "Kr–C": 6230.6, "Molière": 6182.5}, {"distance_Å": 0.3, "r²SCAN": 4126.0, "LDA": 4113.9, "PBE0": 4124.3, "ωB97M-V": 4127.1, "Hartree–Fock": 4132.4, "MP2": 4128.8, "CCSD(T)": 4129.1, "ZBL": 4112.7, "Kr–C": 4106.7, "Molière": 4201.8}, {"distance_Å": 0.35, "r²SCAN": 2873.5, "LDA": 2862.5, "PBE0": 2872.3, "ωB97M-V": 2874.6, "Hartree–Fock": 2880.9, "MP2": 2876.4, "CCSD(T)": 2876.9, "ZBL": 2804.2, "Kr–C": 2817.4, "Molière": 2989.3}, {"distance_Å": 0.4, "r²SCAN": 2059.1, "LDA": 2050.4, "PBE0": 2058.3, "ωB97M-V": 2060.6, "Hartree–Fock": 2065.2, "MP2": 2061.7, "CCSD(T)": 2062.1, "ZBL": 1975.8, "Kr–C": 1992.6, "Molière": 2197.3}, {"distance_Å": 0.45, "r²SCAN": 1483.9, "LDA": 1476.9, "PBE0": 1483.2, "ωB97M-V": 1485.2, "Hartree–Fock": 1487.9, "MP2": 1485.3, "CCSD(T)": 1485.5, "ZBL": 1429.4, "Kr–C": 1443.8, "Molière": 1653.9}, {"distance_Å": 0.5, "r²SCAN": 1086.2, "LDA": 1080.4, "PBE0": 1085.8, "ωB97M-V": 1087.4, "Hartree–Fock": 1089.5, "MP2": 1087.1, "CCSD(T)": 1087.3, "ZBL": 1056.8, "Kr–C": 1067.4, "Molière": 1267.0}, {"distance_Å": 0.6, "r²SCAN": 617.9, "LDA": 613.2, "PBE0": 617.6, "ωB97M-V": 618.6, "Hartree–Fock": 621.1, "MP2": 618.8, "CCSD(T)": 618.8, "ZBL": 608.1, "Kr–C": 612.5, "Molière": 771.8}, {"distance_Å": 0.7, "r²SCAN": 373.8, "LDA": 370.1, "PBE0": 373.6, "ωB97M-V": 374.4, "Hartree–Fock": 376.1, "MP2": 374.4, "CCSD(T)": 374.5, "ZBL": 368.6, "Kr–C": 369.8, "Molière": 486.5}, {"distance_Å": 0.8, "r²SCAN": 236.4, "LDA": 233.5, "PBE0": 236.3, "ωB97M-V": 237.4, "Hartree–Fock": 238.5, "MP2": 236.9, "CCSD(T)": 237.1, "ZBL": 232.2, "Kr–C": 232.1, "Molière": 313.7}, {"distance_Å": 0.9, "r²SCAN": 153.0, "LDA": 150.6, "PBE0": 153.1, "ωB97M-V": 154.0, "Hartree–Fock": 155.1, "MP2": 153.5, "CCSD(T)": 153.8, "ZBL": 150.7, "Kr–C": 150.1, "Molière": 205.7}, {"distance_Å": 1.0, "r²SCAN": 98.21, "LDA": 96.22, "PBE0": 98.49, "ωB97M-V": 99.24, "Hartree–Fock": 100.2, "MP2": 98.61, "CCSD(T)": 99.01, "ZBL": 100.2, "Kr–C": 99.26, "Molière": 136.6}, {"distance_Å": 1.1, "r²SCAN": 62.34, "LDA": 60.61, "PBE0": 62.61, "ωB97M-V": 63.08, "Hartree–Fock": 64.37, "MP2": 62.47, "CCSD(T)": 62.72, "ZBL": 68.0, "Kr–C": 66.83, "Molière": 91.69}, {"distance_Å": 1.2, "r²SCAN": 39.49, "LDA": 38.18, "PBE0": 39.84, "ωB97M-V": 40.21, "Hartree–Fock": 41.36, "MP2": 39.6, "CCSD(T)": 39.83, "ZBL": 46.97, "Kr–C": 45.63, "Molière": 62.05}, {"distance_Å": 1.3, "r²SCAN": 25.22, "LDA": 24.19, "PBE0": 25.62, "ωB97M-V": 25.93, "Hartree–Fock": 26.9, "MP2": 25.33, "CCSD(T)": 25.55, "ZBL": 32.97, "Kr–C": 31.5, "Molière": 42.28}, {"distance_Å": 1.4, "r²SCAN": 16.19, "LDA": 15.36, "PBE0": 16.62, "ωB97M-V": 16.89, "Hartree–Fock": 17.78, "MP2": 16.32, "CCSD(T)": 16.53, "ZBL": 23.48, "Kr–C": 21.93, "Molière": 28.98}, {"distance_Å": 1.5, "r²SCAN": 10.37, "LDA": 9.681, "PBE0": 10.81, "ωB97M-V": 11.07, "Hartree–Fock": 11.93, "MP2": 10.51, "CCSD(T)": 10.73, "ZBL": 16.95, "Kr–C": 15.38, "Molière": 19.97}, {"distance_Å": 1.6, "r²SCAN": 6.55, "LDA": 5.951, "PBE0": 6.987, "ωB97M-V": 7.229, "Hartree–Fock": 8.085, "MP2": 6.683, "CCSD(T)": 6.908, "ZBL": 12.39, "Kr–C": 10.85, "Molière": 13.82}, {"distance_Å": 1.8, "r²SCAN": 2.252, "LDA": 1.776, "PBE0": 2.664, "ωB97M-V": 2.895, "Hartree–Fock": 3.74, "MP2": 2.377, "CCSD(T)": 2.614, "ZBL": 6.842, "Kr–C": 5.473, "Molière": 6.694}, {"distance_Å": 2.0, "r²SCAN": 0.263, "LDA": -0.127, "PBE0": 0.635, "ωB97M-V": 0.856, "Hartree–Fock": 1.651, "MP2": 0.385, "CCSD(T)": 0.617, "ZBL": 3.928, "Kr–C": 2.801, "Molière": 3.283}, {"distance_Å": 2.2, "r²SCAN": -0.627, "LDA": -0.948, "PBE0": -0.298, "ωB97M-V": -0.093, "Hartree–Fock": 0.616, "MP2": -0.487, "CCSD(T)": -0.28, "ZBL": 2.328, "Kr–C": 1.45, "Molière": 1.627}, {"distance_Å": 2.4, "r²SCAN": -0.964, "LDA": -1.228, "PBE0": -0.678, "ωB97M-V": -0.491, "Hartree–Fock": 0.118, "MP2": -0.786, "CCSD(T)": -0.621, "ZBL": 1.416, "Kr–C": 0.757, "Molière": 0.813}], "closest_approach": {"about": "The turning point of a head-on collision with that energy in the centre-of-mass frame, by interpolating each method's energies.", "values": [{"energy_eV": 1, "distance_Å": {"r²SCAN": 1.906, "LDA": 1.864, "PBE0": 1.95, "ωB97M-V": 1.98, "Hartree–Fock": 2.11, "MP2": 1.919, "CCSD(T)": 1.947, "ZBL": 2.545, "Kr–C": 2.314, "Molière": 2.34}, "formulas'_errors_in_%_of_r²SCAN's_distance": {"ZBL": 33.5, "Kr–C": 21.4, "Molière": 22.8}, "of_the_methods_but_Hartree–Fock": {"spread_in_%_of_r²SCAN's_distance": 6.1, "against_ZBL": "all stop the atoms closer together"}}, {"energy_eV": 3, "distance_Å": {"r²SCAN": 1.752, "LDA": 1.723, "PBE0": 1.778, "ωB97M-V": 1.793, "Hartree–Fock": 1.856, "MP2": 1.759, "CCSD(T)": 1.774, "ZBL": 2.102, "Kr–C": 1.979, "Molière": 2.026}, "formulas'_errors_in_%_of_r²SCAN's_distance": {"ZBL": 20.0, "Kr–C": 13.0, "Molière": 15.6}, "of_the_methods_but_Hartree–Fock": {"spread_in_%_of_r²SCAN's_distance": 4.0, "against_ZBL": "all stop the atoms closer together"}}, {"energy_eV": 10, "distance_Å": {"r²SCAN": 1.508, "LDA": 1.493, "PBE0": 1.518, "ωB97M-V": 1.524, "Hartree–Fock": 1.545, "MP2": 1.511, "CCSD(T)": 1.516, "ZBL": 1.67, "Kr–C": 1.624, "Molière": 1.689}, "formulas'_errors_in_%_of_r²SCAN's_distance": {"ZBL": 10.8, "Kr–C": 7.6, "Molière": 12.0}, "of_the_methods_but_Hartree–Fock": {"spread_in_%_of_r²SCAN's_distance": 2.0, "against_ZBL": "all stop the atoms closer together"}}, {"energy_eV": 30, "distance_Å": {"r²SCAN": 1.261, "LDA": 1.253, "PBE0": 1.264, "ωB97M-V": 1.266, "Hartree–Fock": 1.274, "MP2": 1.262, "CCSD(T)": 1.264, "ZBL": 1.327, "Kr–C": 1.313, "Molière": 1.391}, "formulas'_errors_in_%_of_r²SCAN's_distance": {"ZBL": 5.3, "Kr–C": 4.1, "Molière": 10.3}, "of_the_methods_but_Hartree–Fock": {"spread_in_%_of_r²SCAN's_distance": 1.1, "against_ZBL": "all stop the atoms closer together"}}, {"energy_eV": 100, "distance_Å": {"r²SCAN": 0.996, "LDA": 0.991, "PBE0": 0.997, "ωB97M-V": 0.998, "Hartree–Fock": 1.0, "MP2": 0.997, "CCSD(T)": 0.998, "ZBL": 1.001, "Kr–C": 0.998, "Molière": 1.078}, "formulas'_errors_in_%_of_r²SCAN's_distance": {"ZBL": 0.5, "Kr–C": 0.2, "Molière": 8.2}, "of_the_methods_but_Hartree–Fock": {"spread_in_%_of_r²SCAN's_distance": 0.7, "against_ZBL": "all stop the atoms closer together"}}, {"energy_eV": 300, "distance_Å": {"r²SCAN": 0.747, "LDA": 0.745, "PBE0": 0.747, "ωB97M-V": 0.748, "Hartree–Fock": 0.749, "MP2": 0.747, "CCSD(T)": 0.748, "ZBL": 0.744, "Kr–C": 0.744, "Molière": 0.81}, "formulas'_errors_in_%_of_r²SCAN's_distance": {"ZBL": -0.5, "Kr–C": -0.4, "Molière": 8.5}, "of_the_methods_but_Hartree–Fock": {"spread_in_%_of_r²SCAN's_distance": 0.4, "against_ZBL": "all stop the atoms farther apart"}}, {"energy_eV": 1000, "distance_Å": {"r²SCAN": 0.514, "LDA": 0.513, "PBE0": 0.514, "ωB97M-V": 0.514, "Hartree–Fock": 0.514, "MP2": 0.514, "CCSD(T)": 0.514, "ZBL": 0.51, "Kr–C": 0.511, "Molière": 0.547}, "formulas'_errors_in_%_of_r²SCAN's_distance": {"ZBL": -0.8, "Kr–C": -0.5, "Molière": 6.4}, "of_the_methods_but_Hartree–Fock": {"spread_in_%_of_r²SCAN's_distance": 0.2, "against_ZBL": "all stop the atoms farther apart"}}, {"energy_eV": 3000, "distance_Å": {"r²SCAN": 0.3438, "LDA": 0.3433, "PBE0": 0.3437, "ωB97M-V": 0.3438, "Hartree–Fock": 0.3441, "MP2": 0.3439, "CCSD(T)": 0.344, "ZBL": 0.3408, "Kr–C": 0.3414, "Molière": 0.3494}, "formulas'_errors_in_%_of_r²SCAN's_distance": {"ZBL": -0.9, "Kr–C": -0.7, "Molière": 1.6}, "of_the_methods_but_Hartree–Fock": {"spread_in_%_of_r²SCAN's_distance": 0.2, "against_ZBL": "all stop the atoms farther apart"}}]}, "momentum_transfer_cross_section": {"about": "The classical scattering integral of 1 − cos θ over the impact area, at that energy in the centre-of-mass frame, by our own quadrature. A calculated curve counts only where it's positive, so the pair's attraction is left out. The nuclear stopping is the energy that the moving atom loses to one at rest, integrated over the impact area, and so is that area times half its loss in a head-on collision. It's for the elements' mean masses, and leaves out electronic stopping.", "values": [{"energy_eV": 100, "area_Å²": {"r²SCAN": 3.63, "LDA": 3.59, "PBE0": 3.63, "ωB97M-V": 3.64, "Hartree–Fock": 3.66, "MP2": 3.63, "CCSD(T)": 3.64, "ZBL": 3.75, "Kr–C": 3.73, "Molière": 4.29}, "formulas'_errors_in_%_of_r²SCAN's_area": {"ZBL": 3.3, "Kr–C": 2.7, "Molière": 18.2}, "nuclear_stopping": {"Mg on Ag": {"energy_in_the_laboratory_eV": 123, "eV_Å²": {"r²SCAN": 134.0, "ZBL": 138.0}}, "Ag on Mg": {"energy_in_the_laboratory_eV": 544, "eV_Å²": {"r²SCAN": 592.0, "ZBL": 612.0}}}}, {"energy_eV": 300, "area_Å²": {"r²SCAN": 2.17, "LDA": 2.16, "PBE0": 2.17, "ωB97M-V": 2.18, "Hartree–Fock": 2.18, "MP2": 2.18, "CCSD(T)": 2.18, "ZBL": 2.14, "Kr–C": 2.14, "Molière": 2.54}, "formulas'_errors_in_%_of_r²SCAN's_area": {"ZBL": -1.5, "Kr–C": -1.4, "Molière": 16.7}, "nuclear_stopping": {"Mg on Ag": {"energy_in_the_laboratory_eV": 368, "eV_Å²": {"r²SCAN": 240.0, "ZBL": 236.0}}, "Ag on Mg": {"energy_in_the_laboratory_eV": 1631, "eV_Å²": {"r²SCAN": 1060.0, "ZBL": 1050.0}}}}, {"energy_eV": 1000, "area_Å²": {"r²SCAN": 1.07, "LDA": 1.07, "PBE0": 1.07, "ωB97M-V": 1.07, "Hartree–Fock": 1.07, "MP2": 1.07, "CCSD(T)": 1.07, "ZBL": 1.05, "Kr–C": 1.06, "Molière": 1.24}, "formulas'_errors_in_%_of_r²SCAN's_area": {"ZBL": -1.6, "Kr–C": -1.1, "Molière": 15.9}, "nuclear_stopping": {"Mg on Ag": {"energy_in_the_laboratory_eV": 1225, "eV_Å²": {"r²SCAN": 393.0, "ZBL": 387.0}}, "Ag on Mg": {"energy_in_the_laboratory_eV": 5438, "eV_Å²": {"r²SCAN": 1750.0, "ZBL": 1720.0}}}}, {"energy_eV": 3000, "area_Å²": {"r²SCAN": 0.51, "LDA": 0.508, "PBE0": 0.51, "ωB97M-V": 0.51, "Hartree–Fock": 0.511, "MP2": 0.51, "CCSD(T)": 0.51, "ZBL": 0.497, "Kr–C": 0.5, "Molière": 0.55}, "formulas'_errors_in_%_of_r²SCAN's_area": {"ZBL": -2.6, "Kr–C": -2.0, "Molière": 7.7}, "nuclear_stopping": {"Mg on Ag": {"energy_in_the_laboratory_eV": 3676, "eV_Å²": {"r²SCAN": 563.0, "ZBL": 548.0}}, "Ag on Mg": {"energy_in_the_laboratory_eV": 16314, "eV_Å²": {"r²SCAN": 2500.0, "ZBL": 2430.0}}}}]}, "electronic_states": {"about": "In r²SCAN. The screening is the energy as a share of the bare nuclei's repulsion. The spin is the excess of electrons with one spin over those with the other, or 2S. Where S² is well over S(S + 1), the determinant mixes several spin states, and its spin needn't be the true ground state's. Other methods' spins are given where their lowest configuration's differs. A dipole is positive if the second atom's end is. The next configuration's energy is over the lowest's, and is given only where one that was run lies within 1 eV. It has to differ in its numbers of σ, π, δ or φ electrons, or of doubly filled orbitals.", "values": [{"distance_Å": 0.2, "screening": 0.252, "electrons": "24 σ, 27 π, 8 δ", "spin": 1, "S²": 0.76, "highest_filled_level_eV": -6.0, "dipole_D": -1.17, "starts_tried": 5}, {"distance_Å": 0.25, "screening": 0.193, "electrons": "24 σ, 27 π, 8 δ", "spin": 1, "S²": 0.76, "highest_filled_level_eV": -6.03, "dipole_D": -2.05, "starts_tried": 6}, {"distance_Å": 0.3, "screening": 0.152, "electrons": "24 σ, 27 π, 8 δ", "spin": 1, "S²": 0.76, "highest_filled_level_eV": -5.99, "dipole_D": -2.79, "next_configuration_eV": 0.77, "starts_tried": 6}, {"distance_Å": 0.35, "screening": 0.124, "electrons": "24 σ, 27 π, 8 δ", "spin": 1, "S²": 0.77, "highest_filled_level_eV": -5.7, "dipole_D": -3.52, "next_configuration_eV": 0.65, "starts_tried": 12}, {"distance_Å": 0.4, "screening": 0.101, "electrons": "25 σ, 26 π, 8 δ", "spin": 3, "S²": 3.76, "highest_filled_level_eV": -5.92, "dipole_D": -0.01, "starts_tried": 12}, {"distance_Å": 0.45, "screening": 0.0822, "electrons": "25 σ, 26 π, 8 δ", "spin": 3, "S²": 3.76, "highest_filled_level_eV": -6.06, "dipole_D": 0.48, "starts_tried": 11}, {"distance_Å": 0.5, "screening": 0.0669, "electrons": "25 σ, 26 π, 8 δ", "spin": 3, "S²": 3.76, "highest_filled_level_eV": -5.96, "dipole_D": 1.03, "next_configuration_eV": 0.7, "starts_tried": 11}, {"distance_Å": 0.6, "screening": 0.0457, "electrons": "24 σ, 27 π, 8 δ", "spin": 1, "S²": 0.78, "highest_filled_level_eV": -5.77, "dipole_D": 0.82, "starts_tried": 12}, {"distance_Å": 0.7, "screening": 0.0322, "electrons": "24 σ, 27 π, 8 δ", "spin": 1, "S²": 0.77, "highest_filled_level_eV": -4.65, "dipole_D": 1.15, "spin_in_other_methods": {"Hartree–Fock": 3, "MP2": 3}, "next_configuration_eV": 0.01, "starts_tried": 11}, {"distance_Å": 0.8, "screening": 0.0233, "electrons": "25 σ, 26 π, 8 δ", "spin": 3, "S²": 3.75, "highest_filled_level_eV": -4.86, "dipole_D": 1.73, "next_configuration_eV": 0.8, "starts_tried": 12}, {"distance_Å": 0.9, "screening": 0.017, "electrons": "25 σ, 26 π, 8 δ", "spin": 3, "S²": 3.76, "highest_filled_level_eV": -4.82, "dipole_D": 2.04, "next_configuration_eV": 0.96, "starts_tried": 13}, {"distance_Å": 1.0, "screening": 0.0121, "electrons": "26 σ, 25 π, 8 δ", "spin": 1, "S²": 1.52, "highest_filled_level_eV": -4.17, "dipole_D": 0.13, "spin_in_other_methods": {"Hartree–Fock": 3, "MP2": 3}, "next_configuration_eV": 0.33, "starts_tried": 14}, {"distance_Å": 1.1, "screening": 0.00844, "electrons": "26 σ, 25 π, 8 δ", "spin": 1, "S²": 1.04, "highest_filled_level_eV": -3.55, "dipole_D": 0.0, "next_configuration_eV": 0.02, "starts_tried": 12}, {"distance_Å": 1.2, "screening": 0.00584, "electrons": "27 σ, 24 π, 8 δ", "spin": 1, "S²": 0.77, "highest_filled_level_eV": -3.55, "dipole_D": -0.51, "next_configuration_eV": 0.3, "starts_tried": 12}, {"distance_Å": 1.3, "screening": 0.00404, "electrons": "27 σ, 24 π, 8 δ", "spin": 1, "S²": 0.77, "highest_filled_level_eV": -3.56, "dipole_D": -0.54, "next_configuration_eV": 0.53, "starts_tried": 8}, {"distance_Å": 1.4, "screening": 0.00279, "electrons": "27 σ, 24 π, 8 δ", "spin": 1, "S²": 0.77, "highest_filled_level_eV": -3.59, "dipole_D": -0.51, "next_configuration_eV": 0.71, "starts_tried": 7}, {"distance_Å": 1.5, "screening": 0.00192, "electrons": "27 σ, 24 π, 8 δ", "spin": 1, "S²": 0.77, "highest_filled_level_eV": -3.63, "dipole_D": -0.49, "next_configuration_eV": 0.86, "starts_tried": 7}, {"distance_Å": 1.6, "screening": 0.00129, "electrons": "27 σ, 24 π, 8 δ", "spin": 1, "S²": 0.77, "highest_filled_level_eV": -3.67, "dipole_D": -0.48, "next_configuration_eV": 0.99, "starts_tried": 6}, {"distance_Å": 1.8, "screening": 0.000499, "electrons": "27 σ, 24 π, 8 δ", "spin": 1, "S²": 0.77, "highest_filled_level_eV": -3.76, "dipole_D": -0.5, "starts_tried": 6}, {"distance_Å": 2.0, "screening": 6.46e-05, "electrons": "27 σ, 24 π, 8 δ", "spin": 1, "S²": 0.77, "highest_filled_level_eV": -3.84, "dipole_D": -0.58, "starts_tried": 6}, {"distance_Å": 2.2, "screening": -0.00017, "electrons": "27 σ, 24 π, 8 δ", "spin": 1, "S²": 0.77, "highest_filled_level_eV": -3.91, "dipole_D": -0.69, "starts_tried": 6}, {"distance_Å": 2.4, "screening": -0.000285, "electrons": "27 σ, 24 π, 8 δ", "spin": 1, "S²": 0.77, "highest_filled_level_eV": -3.98, "dipole_D": -0.85, "starts_tried": 6}]}, "convergence_with_the_basis": [{"distance_Å": 0.35, "r²SCAN_eV": {"double_zeta": 2906.1, "triple_zeta": 2873.5, "quadruple_zeta": 2870.1}, "triple_over_quadruple_in_%": 0.1}, {"distance_Å": 0.8, "r²SCAN_eV": {"double_zeta": 239.0, "triple_zeta": 236.4, "quadruple_zeta": 236.0}, "triple_over_quadruple_in_%": 0.2}, {"distance_Å": 1.3, "r²SCAN_eV": {"double_zeta": 25.44, "triple_zeta": 25.22, "quadruple_zeta": 25.18}, "triple_over_quadruple_in_%": 0.1}, {"distance_Å": 1.8, "r²SCAN_eV": {"double_zeta": 2.298, "triple_zeta": 2.252, "quadruple_zeta": 2.243}, "triple_over_quadruple_in_%": 0.4}], "against_VASP": {"about": "How close VASP's PAW files can come. These are other runs than those above: r²SCAN without spin and with Fermi smearing of 0.3 eV, for the pair and its atoms, so that both codes treat spin and occupations alike. The values are free energies. VASP had its PBE-made files, a cubic box of 11 Å and the stated cutoff. Its error is against PySCF with all electrons, and includes those of its frozen cores, its overlapping spheres, its cutoff and its box, and that of PySCF's basis. The box's reached 3.5% in tests with Cs, at 3 eV. VASP's error is given as a percentage only where the all-electron repulsion is over 3 eV. A null is a run that didn't converge or finish, as VASP's may not where its spheres overlap far.", "values": [{"distance_Å": 0.8, "all_electrons_eV": 236.8, "VASP_eV": {"Mg and Ag at 400 eV": 63.73, "Mg_pv and Ag_pv at 500 eV": 246.9, "Mg_sv_GW and Ag_sv_GW at 900 eV": 283.3}, "error_in_%": {"Mg and Ag at 400 eV": -73.1, "Mg_pv and Ag_pv at 500 eV": 4.2, "Mg_sv_GW and Ag_sv_GW at 900 eV": 19.6}}, {"distance_Å": 0.9, "all_electrons_eV": 153.5, "VASP_eV": {"Mg and Ag at 400 eV": 44.41, "Mg_pv and Ag_pv at 500 eV": 144.1, "Mg_sv_GW and Ag_sv_GW at 900 eV": 165.7}, "error_in_%": {"Mg and Ag at 400 eV": -71.1, "Mg_pv and Ag_pv at 500 eV": -6.1, "Mg_sv_GW and Ag_sv_GW at 900 eV": 7.9}}, {"distance_Å": 1.0, "all_electrons_eV": 98.26, "VASP_eV": {"Mg and Ag at 400 eV": 32.15, "Mg_pv and Ag_pv at 500 eV": 86.41, "Mg_sv_GW and Ag_sv_GW at 900 eV": 100.3}, "error_in_%": {"Mg and Ag at 400 eV": -67.3, "Mg_pv and Ag_pv at 500 eV": -12.1, "Mg_sv_GW and Ag_sv_GW at 900 eV": 2.1}}, {"distance_Å": 1.1, "all_electrons_eV": 61.98, "VASP_eV": {"Mg and Ag at 400 eV": 24.47, "Mg_pv and Ag_pv at 500 eV": 54.24, "Mg_sv_GW and Ag_sv_GW at 900 eV": 62.72}, "error_in_%": {"Mg and Ag at 400 eV": -60.5, "Mg_pv and Ag_pv at 500 eV": -12.5, "Mg_sv_GW and Ag_sv_GW at 900 eV": 1.2}}, {"distance_Å": 1.2, "all_electrons_eV": 39.28, "VASP_eV": {"Mg and Ag at 400 eV": 19.35, "Mg_pv and Ag_pv at 500 eV": 35.71, "Mg_sv_GW and Ag_sv_GW at 900 eV": 39.91}, "error_in_%": {"Mg and Ag at 400 eV": -50.7, "Mg_pv and Ag_pv at 500 eV": -9.1, "Mg_sv_GW and Ag_sv_GW at 900 eV": 1.6}}, {"distance_Å": 1.3, "all_electrons_eV": 25.11, "VASP_eV": {"Mg and Ag at 400 eV": 15.28, "Mg_pv and Ag_pv at 500 eV": 24.19, "Mg_sv_GW and Ag_sv_GW at 900 eV": 25.54}, "error_in_%": {"Mg and Ag at 400 eV": -39.2, "Mg_pv and Ag_pv at 500 eV": -3.7, "Mg_sv_GW and Ag_sv_GW at 900 eV": 1.7}}, {"distance_Å": 1.4, "all_electrons_eV": 16.14, "VASP_eV": {"Mg and Ag at 400 eV": 11.65, "Mg_pv and Ag_pv at 500 eV": 16.38, "Mg_sv_GW and Ag_sv_GW at 900 eV": 16.38}, "error_in_%": {"Mg and Ag at 400 eV": -27.8, "Mg_pv and Ag_pv at 500 eV": 1.5, "Mg_sv_GW and Ag_sv_GW at 900 eV": 1.5}}, {"distance_Å": 1.5, "all_electrons_eV": 10.36, "VASP_eV": {"Mg and Ag at 400 eV": 8.463, "Mg_pv and Ag_pv at 500 eV": 10.84, "Mg_sv_GW and Ag_sv_GW at 900 eV": 10.49}, "error_in_%": {"Mg and Ag at 400 eV": -18.3, "Mg_pv and Ag_pv at 500 eV": 4.6, "Mg_sv_GW and Ag_sv_GW at 900 eV": 1.2}}, {"distance_Å": 1.6, "all_electrons_eV": 6.558, "VASP_eV": {"Mg and Ag at 400 eV": 5.811, "Mg_pv and Ag_pv at 500 eV": 6.921, "Mg_sv_GW and Ag_sv_GW at 900 eV": 6.627}, "error_in_%": {"Mg and Ag at 400 eV": -11.4, "Mg_pv and Ag_pv at 500 eV": 5.5, "Mg_sv_GW and Ag_sv_GW at 900 eV": 1.0}}, {"distance_Å": 1.8, "all_electrons_eV": 2.278, "VASP_eV": {"Mg and Ag at 400 eV": 2.175, "Mg_pv and Ag_pv at 500 eV": 2.389, "Mg_sv_GW and Ag_sv_GW at 900 eV": 2.301}}, {"distance_Å": 2.0, "all_electrons_eV": 0.291, "VASP_eV": {"Mg and Ag at 400 eV": 0.269, "Mg_pv and Ag_pv at 500 eV": 0.329, "Mg_sv_GW and Ag_sv_GW at 900 eV": 0.3}}]}, "run_times": ["a free atom's levels in PySCF, in r²SCAN and then Hartree–Fock, to choose its frozen core, 2 runs (1 atoms): 2 to 4 s each on 16 vCPUs (AMD EPYC).", "all-electron runs of a free atom in PySCF: a search of its configurations in r²SCAN, and then LDA, PBE0, ωB97M-V, Hartree–Fock, MP2 and CCSD(T), 2 runs (1 atoms): 10 to 135 s each on 16 vCPUs (AMD EPYC).", "all-electron runs of the pair at each distance in PySCF: a search of its configurations in r²SCAN, and then LDA, PBE0, ωB97M-V, Hartree–Fock, MP2 and CCSD(T) (2 atoms): 2,277 s on 32 vCPUs (Intel Xeon).", "a search of the pair's configurations, in all-electron Hartree–Fock in PySCF (2 atoms): 231 s on 16 vCPUs (AMD EPYC).", "all-electron runs of a free atom in PySCF, from each high-spin filling of its s and d orbitals: r²SCAN, LDA, PBE0, ωB97M-V, Hartree–Fock, MP2 and CCSD(T) (1 atoms): 34 s on 16 vCPUs (AMD EPYC).", "all-electron r²SCAN single points without spin in PySCF, of the pair and its atoms (2 atoms): 84 s on 16 vCPUs (Intel Xeon)."]}